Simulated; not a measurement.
{"formula": "Zr3Pd7Si4", "space_group": "C2/m", "property": "plasma frequency and Fermi velocity", "method": {"name": "r²SCAN", "program": "The DFT code and BoltzTraP2 26.3.1", "known_error": "In our tests on 28 metals, its plasma frequencies missed the measured ones by 13% in the median and were mostly too high, most of all in the magnets Fe and FeSn, at 1.7 and 2.6 times the measured."}, "notes": ["BoltzTraP2 interpolated the bands from 1968 irreducible k-points. The sums over the Fermi surface are at 300 K, without spin–orbit coupling. The plasma frequency is Drude's, unscreened. All electrons are taken to have one mean free path λ, which isn't calculated. Correlations that make electrons heavier are left out."], "values": {"plasma_frequency_eV": 2.44, "rms_fermi_velocity_1e5_m_per_s": 2.7, "resistivity_times_mean_free_path_1e-16_ohm_m2": 24.2, "lowest_plasma_frequency_eV": 2.23, "highest_plasma_frequency_eV": 2.62, "resistivity_times_mean_free_path_along_best_axis_1e-16_ohm_m2": 21.3, "resistivity_times_mean_free_path_along_worst_axis_1e-16_ohm_m2": 29.3}, "structure": {"cell": {"a": 14.973, "b": 3.91, "c": 9.199, "beta": 125.02}, "sites": [["Zr", "2a", 0, 0, 0], ["Zr", "4i", 0.3188, 0, 0.3225], ["Pd", "2c", 0, 0, 0.5], ["Pd", "4i", 0.1698, 0, 0.4297], ["Pd", "4i", 0.3075, 0, 0.971], ["Pd", "4i", 0.4894, 0, 0.7092], ["Si", "4i", 0.1084, 0, 0.8251], ["Si", "4i", 0.3421, 0, 0.7471]], "relaxed_in": "r²SCAN", "starting_structure": "a calculated one from the Alexandria database"}, "ground_state": {"method": "r²SCAN", "program": "dft", "energy_above_hull_meV_per_atom": 45, "magnetic_order": "none"}, "notes_on_the_results": {"notes": ["The plasma frequency is 2.62 eV at 11° from a, 2.44 along b and 2.23 at 11° from the normal to the ab plane, with a root mean square of 2.44. On their own k-mesh, these sums have 0.49 states per eV and atom at the Fermi level.", "The resistivity times λ is 21.3 × 10⁻¹⁶ Ω m² along [10−1], 23.4 along b and 29.3 at 21° from the normal to the ab plane, with a harmonic mean of 24.2."]}, "run_times": {"this_property": ["r²SCAN single point with band energies, 8 runs (14 atoms, 240 k-points): from 25 s to 76 s (both of those: bands at 984 k-points) on 16 vCPUs, summing to 6.1 min.", "BoltzTraP2, band interpolation and Boltzmann transport, 4 runs (14 atoms, 6 bands): from 3 s (104 irreducible k-points) to 22 s (1,968 irreducible k-points) on 4 vCPUs (AMD EPYC), summing to 34 s.", "Together these used 1.7 vCPU-hours."]}}